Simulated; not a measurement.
{"material": "IrSi on AlGaN₂(000-1)", "family": "contacts to nitride semiconductors", "design": {"semiconductor": "AlGaN2", "face": "(000-1)", "contact": "IrSi"}, "name": "IrSi on AlGaN₂(000-1)", "semiconductor": "AlGaN2", "semiconductor_face": "(000-1)", "contact": "IrSi", "contact_structure": "MnP type", "contact_space_group": "Pnma", "spin": "none, so any magnetic order is left out", "terminating_element": null, "segregated_element": null, "method": "Periodic cells of alternating semiconductor and contact, each with two interfaces and its own orientation of the contact, which takes the strain. The learned potential PET-MAD chose each cell's endings and arrangement. Our DFT code then relaxed all but the semiconductor's middle in r²SCAN (PAW, 480 eV). A barrier joins r²SCAN's Fermi level to the bulk's HSE06 band edges through the electrostatic potential in that middle, with spin–orbit coupling in the valence edge. It is the named face's, and the interface energy is the mean of that face's and the opposite one's. The interface energy is against the bulk semiconductor and the strained contact, whose strain energy is the learned potential's, at the chemical potentials given, which are in the middle of any range that is left free, and against the pure element for any added atoms. That with no reservoir has each cell at the potentials that favour it least, of those that the two crystals allow with the difference between the two mixed elements held as given. A relaxation has settled once its forces are under 0.12 eV/Å and the next step promises under 0.03 eV, or once they are under 0.35 eV/Å and two steps have gained under 0.03 eV.", "check_against_measurements": {"summary": "This method failed its comparison with measurements on such contacts. Against published electron barriers of 13 contacts on GaN and AlN, it was 1.16 eV off (root mean square), though studies of n-type and p-type layers differ by more than that among themselves. Within one study, the difference between two contacts was 1.00 eV off, which is worse than the 0.42 eV of predicting none. AlGaN₂, BN, most compounds and interface energies are unchecked. That comparison came before the search was made to favour stoichiometric faces, and a rerun of most of its cases was still worse than predicting none. The calculated gaps of GaN and AlN are 3.15 and 5.61 eV, against a measured 3.43 (Liu et al., MRS Proceedings) and 6.02 (Physical Review B 82, 075208, 2010). So these values are this method's, and aren't known to be a real contact's.", "properties": {}}, "notes": ["across this face the ordered alloy is a stack of pure planes, and each face is tried with only three of its four endings, so which parent compound's layer the contact meets, and a surplus of up to a plane, needn't be a preference", "on this polar face the barrier is rough, as the potential's slope in the semiconductor's middle is followed in a straight line to the face", "every interface is clean and at 0 K; the search lets the outer 3 to 4 Å of each crystal mix, which for a reactive metal can take up most or all of the contact, as that may be only 11 Å thick", "the search is short and can miss the lowest arrangement, and the barriers have no image lowering or band bending", "the k-mesh is shifted to leave out the zone's centre, so states at a band's very edge aren't sampled; a negative barrier means that the Fermi level lies in the band, and its size is rough", "VASP supplied the band edges' small steps from the k-mesh to the true extrema, and the spin–orbit shift", "the two mixed elements' chemical potentials differ as the energies of formation of AlN and GaN do, or as nearly as the contact allows", "in choosing the cells, any more or less N than a stoichiometric face has was priced at whichever end of the semiconductor's range of chemical potentials favours it least", "AlGaN₂ is an ordered crystal, which stands for the alloy with equal parts", "the search could add or remove outer atoms, so the element that meets the contact needn't be the one that usually ends this face"], "caution": "Some of these results are doubtful; see the notes after them.", "electron_barrier_eV": 1.75, "hole_barrier_eV": 2.43, "hse06_band_gap_eV": 4.18, "interface_energy_J_per_m2": 1.73, "interface_energy_with_no_reservoir_J_per_m2": 1.88, "values_are": "means over the cells", "cells_without_a_result": 0, "barrier_standard_error_eV": 0.19, "barrier_standard_error_is": "from the 0.27 eV by which such a contact's cells usually scatter", "chemical_potentials_against_the_elements_eV": {"Al": -2.6, "Ga": -0.65, "N": -0.65, "Ir": -0.73, "Si": -0.73}, "cells": [{"contact_face": "(001)", "contact_strains_percent": [-1.7, -3.3], "area_angstrom2": 34.3, "formula": "Al18Ga16Ir16N36Si16", "electron_barrier_eV": 1.91, "hole_barrier_eV": 2.27, "interface_energy_J_per_m2": 1.58, "rough_electron_barrier_at_the_opposite_face_eV": 1.0, "k_mesh": [6, 6, 1], "largest_force_eV_per_angstrom": 0.069, "relaxation_settled": true, "thickest_mixed_layer_angstrom": 0.2, "contact_atoms": 32, "contact_atoms_over_3.6_angstrom_from_the_semiconductors": 22, "structure_from_the_learned_potential": {"lattice_angstrom": [[6.291, 0.0, 0.0], [3.145, 5.448, 0.0], [0.757, -1.377, 35.372]], "species": ["Si", "Si", "Si", "Si", "Ir", "Ir", "Ir", "Ir", "Al", "Al", "Si", "Si", "N", "N", "N", "N", "Ga", "Ga", "Ga", "Ga", "N", "N", "N", "N", "Al", "Al", "Al", "Al", "N", "N", "N", "N", "Ga", "Ga", "Ga", "Ga", "N", "N", "N", "N", "Al", "Al", "Al", "Al", "N", "N", "N", "N", "Ga", "Ga", "Ga", "Ga", "N", "N", "N", "N", "Al", "Al", "Al", "Al", "N", "N", "N", "N", "Ga", "Ga", "Ga", "Ga", "N", "N", "N", "N", "Al", "Al", "Al", "Al", "N", "N", "N", "N", "Si", "Si", "Ir", "Ir", "Ir", "Ir", "Si", "Si", "Si", "Si", "Ir", "Ir", "Ir", "Ir", "Si", "Si", "Si", "Si", "Ir", "Ir", "Ir", "Ir"], "cartesian_positions_angstrom": [[5.223, 1.2, -14.538], [3.65, 3.924, -14.538], [2.604, 1.502, -13.722], [7.322, 4.226, -13.722], [6.755, 2.083, -12.728], [5.182, 4.807, -12.728], [4.44, 0.748, -12.39], [2.867, 3.472, -12.39], [0.092, 0.05, -10.718], [4.81, 2.774, -10.718], [7.785, 2.676, -10.538], [6.212, 5.4, -10.538], [3.066, 3.582, -9.981], [4.638, 0.858, -9.981], [1.65, 0.95, -9.833], [6.368, 3.674, -9.832], [3.137, 3.624, -7.958], [4.71, 0.9, -7.958], [1.584, 0.912, -7.862], [6.302, 3.636, -7.862], [9.429, 5.441, -7.314], [4.711, 2.717, -7.314], [3.156, 0.004, -7.264], [1.584, 2.728, -7.263], [-0.003, -0.004, -5.383], [7.87, 2.726, -5.36], [6.297, 5.45, -5.36], [4.715, 2.72, -5.383], [4.723, 0.909, -4.822], [6.287, 3.628, -4.825], [1.569, 0.904, -4.825], [3.15, 3.633, -4.822], [4.718, 0.908, -2.846], [6.291, 3.632, -2.846], [1.573, 0.908, -2.846], [3.145, 3.632, -2.846], [0.0, 0.0, -2.178], [7.864, 2.724, -2.178], [6.291, 5.448, -2.178], [4.718, 2.724, -2.178], [0.0, 0.0, -0.286], [7.864, 2.724, -0.286], [6.291, 5.448, -0.286], [4.718, 2.724, -0.286], [4.718, 0.908, 0.286], [6.291, 3.632, 0.286], [1.573, 0.908, 0.286], [3.145, 3.632, 0.286], [4.718, 0.908, 2.252], [6.291, 3.632, 2.252], [1.573, 0.908, 2.252], [3.145, 3.632, 2.252], [0.0, 0.0, 2.919], [7.864, 2.724, 2.919], [6.291, 5.448, 2.919], [4.718, 2.724, 2.919], [0.0, 0.0, 4.806], [7.866, 2.725, 4.813], [6.293, 5.449, 4.813], [4.719, 2.724, 4.806], [4.722, 0.91, 5.394], [6.288, 3.63, 5.386], [1.57, 0.906, 5.386], [3.149, 3.634, 5.394], [6.277, 3.625, 7.34], [1.559, 0.901, 7.34], [3.158, 3.641, 7.353], [4.731, 0.917, 7.353], [1.573, 2.726, 7.981], [3.146, 0.002, 7.981], [4.716, 2.725, 8.058], [9.434, 5.449, 8.058], [1.619, 2.751, 9.841], [3.192, 0.027, 9.841], [4.683, 2.705, 9.985], [9.401, 5.429, 9.985], [6.31, 3.642, 10.421], [1.591, 0.918, 10.421], [3.13, 3.625, 10.522], [4.703, 0.901, 10.522], [1.879, 1.086, 12.13], [6.597, 3.81, 12.13], [2.653, 3.35, 12.736], [4.226, 0.626, 12.736], [5.033, 4.725, 13.632], [6.606, 2.001, 13.632], [9.06, 5.235, 14.32], [4.342, 2.511, 14.32], [1.865, 2.894, 15.112], [3.438, 0.17, 15.111], [1.117, 0.648, 16.174], [5.835, 3.372, 16.174], [8.199, 4.736, 16.603], [3.481, 2.012, 16.603], [5.758, 1.51, 17.625], [4.185, 4.234, 17.625], [2.015, 1.164, 18.365], [6.733, 3.888, 18.365], [2.706, 3.38, 19.307], [4.279, 0.656, 19.307], [6.64, 2.021, 19.897], [5.067, 4.745, 19.897]]}, "structure_relaxed_in_r2scan": {"lattice_angstrom": [[6.291, 0.0, 0.0], [3.145, 5.448, 0.0], [0.791, -1.355, 35.329]], "species": ["Si", "Si", "Si", "Si", "Ir", "Ir", "Ir", "Ir", "Al", "Al", "Si", "Si", "N", "N", "N", "N", "Ga", "Ga", "Ga", "Ga", "N", "N", "N", "N", "Al", "Al", "Al", "Al", "N", "N", "N", "N", "Ga", "Ga", "Ga", "Ga", "N", "N", "N", "N", "Al", "Al", "Al", "Al", "N", "N", "N", "N", "Ga", "Ga", "Ga", "Ga", "N", "N", "N", "N", "Al", "Al", "Al", "Al", "N", "N", "N", "N", "Ga", "Ga", "Ga", "Ga", "N", "N", "N", "N", "Al", "Al", "Al", "Al", "N", "N", "N", "N", "Si", "Si", "Ir", "Ir", "Ir", "Ir", "Si", "Si", "Si", "Si", "Ir", "Ir", "Ir", "Ir", "Si", "Si", "Si", "Si", "Ir", "Ir", "Ir", "Ir"], "cartesian_positions_angstrom": [[5.176, 1.171, -14.553], [3.603, 3.895, -14.553], [2.554, 1.474, -13.705], [7.273, 4.198, -13.705], [6.695, 2.048, -12.712], [5.122, 4.772, -12.712], [4.413, 0.731, -12.389], [2.84, 3.455, -12.389], [0.106, 0.061, -10.726], [4.824, 2.785, -10.726], [7.776, 2.673, -10.563], [6.203, 5.396, -10.563], [3.073, 3.59, -9.971], [4.646, 0.866, -9.971], [1.666, 0.961, -9.828], [6.384, 3.685, -9.828], [3.136, 3.626, -7.986], [4.708, 0.902, -7.986], [1.591, 0.918, -7.876], [6.309, 3.642, -7.875], [9.432, 5.445, -7.311], [4.714, 2.721, -7.311], [3.161, 0.008, -7.249], [1.588, 2.732, -7.249], [-0.003, -0.002, -5.395], [7.871, 2.728, -5.363], [6.298, 5.452, -5.363], [4.715, 2.722, -5.395], [4.725, 0.912, -4.812], [6.289, 3.63, -4.814], [1.57, 0.906, -4.814], [3.152, 3.636, -4.812], [4.718, 0.908, -2.846], [6.291, 3.632, -2.846], [1.573, 0.908, -2.846], [3.145, 3.632, -2.846], [0.0, 0.0, -2.178], [7.864, 2.724, -2.178], [6.291, 5.448, -2.178], [4.718, 2.724, -2.178], [0.0, 0.0, -0.286], [7.864, 2.724, -0.286], [6.291, 5.448, -0.286], [4.718, 2.724, -0.286], [4.718, 0.908, 0.286], [6.291, 3.632, 0.286], [1.573, 0.908, 0.286], [3.145, 3.632, 0.286], [4.718, 0.908, 2.252], [6.291, 3.632, 2.252], [1.573, 0.908, 2.252], [3.145, 3.632, 2.252], [0.0, 0.0, 2.919], [7.864, 2.724, 2.919], [6.291, 5.448, 2.919], [4.718, 2.724, 2.919], [0.001, 0.001, 4.812], [7.866, 2.726, 4.818], [6.294, 5.45, 4.818], [4.719, 2.725, 4.812], [4.724, 0.912, 5.388], [6.29, 3.632, 5.38], [1.571, 0.908, 5.38], [3.151, 3.636, 5.388], [6.28, 3.628, 7.34], [1.562, 0.904, 7.34], [3.163, 3.644, 7.357], [4.736, 0.92, 7.357], [1.576, 2.728, 7.968], [3.149, 0.004, 7.968], [4.722, 2.728, 8.047], [9.44, 5.452, 8.047], [1.625, 2.756, 9.835], [3.197, 0.032, 9.835], [4.688, 2.709, 9.982], [9.406, 5.433, 9.982], [6.318, 3.65, 10.411], [1.6, 0.926, 10.411], [3.135, 3.628, 10.5], [4.708, 0.904, 10.5], [1.887, 1.092, 12.124], [6.605, 3.816, 12.124], [2.643, 3.345, 12.746], [4.216, 0.621, 12.746], [5.015, 4.714, 13.604], [6.588, 1.99, 13.604], [9.042, 5.223, 14.346], [4.324, 2.499, 14.346], [1.841, 2.882, 15.13], [3.414, 0.158, 15.13], [1.133, 0.658, 16.15], [5.852, 3.382, 16.15], [8.211, 4.744, 16.608], [3.493, 2.02, 16.608], [5.754, 1.509, 17.614], [4.181, 4.233, 17.614], [1.997, 1.156, 18.355], [6.716, 3.88, 18.355], [2.689, 3.372, 19.297], [4.262, 0.648, 19.297], [6.627, 2.014, 19.886], [5.055, 4.738, 19.886]]}}, {"contact_face": "(010)", "contact_strains_percent": [0.4, -1.7], "area_angstrom2": 34.3, "formula": "Al20Ga16Ir16N36Si16", "electron_barrier_eV": 1.59, "hole_barrier_eV": 2.59, "interface_energy_J_per_m2": 1.87, "rough_electron_barrier_at_the_opposite_face_eV": 1.45, "k_mesh": [6, 4, 1], "largest_force_eV_per_angstrom": 0.069, "relaxation_settled": true, "thickest_mixed_layer_angstrom": 0.0, "contact_atoms": 32, "contact_atoms_over_3.6_angstrom_from_the_semiconductors": 22, "structure_from_the_learned_potential": {"lattice_angstrom": [[4.718, 2.724, 0.0], [-3.145, 5.448, 0.0], [0.91, 0.521, 36.58]], "species": ["Si", "Si", "Ir", "Ir", "Ir", "Ir", "Si", "Si", "N", "N", "Al", "Al", "Al", "Al", "N", "N", "Ga", "Ga", "N", "N", "N", "N", "Ga", "Ga", "Al", "Al", "Al", "Al", "N", "N", "N", "N", "Ga", "Ga", "Ga", "Ga", "N", "N", "N", "N", "Al", "Al", "Al", "Al", "N", "N", "N", "N", "Ga", "Ga", "Ga", "Ga", "N", "N", "N", "N", "Al", "Al", "Al", "Al", "N", "N", "N", "N", "Ga", "Ga", "Ga", "Ga", "N", "N", "N", "N", "Al", "Al", "Al", "Al", "N", "N", "N", "N", "Si", "Si", "Ir", "Ir", "Ir", "Ir", "Si", "Si", "Si", "Ir", "Si", "Ir", "Ir", "Si", "Si", "Ir", "Si", "Ir", "Si", "Ir", "Ir", "Si", "Si", "Ir"], "cartesian_positions_angstrom": [[0.789, 0.925, -14.522], [1.2, 5.661, -14.522], [-1.185, 2.296, -14.328], [1.4, 3.266, -14.325], [-0.51, 6.452, -13.007], [-2.528, 4.494, -13.006], [-0.195, 4.08, -12.828], [3.44, 3.236, -12.826], [0.074, 3.644, -10.94], [3.196, 3.684, -10.942], [1.631, 2.528, -11.048], [3.009, 5.59, -11.044], [0.001, 5.61, -10.748], [-3.0, 5.362, -10.747], [1.584, 6.325, -9.937], [1.555, 0.928, -9.937], [1.562, 0.912, -8.04], [1.572, 6.341, -8.04], [-0.008, 5.482, -7.312], [-3.117, 5.421, -7.312], [3.133, 5.451, -7.309], [1.572, 2.708, -7.308], [3.166, 3.616, -7.664], [-0.001, 3.654, -7.667], [-1.591, 2.732, -5.342], [0.001, 5.475, -5.373], [0.026, -0.016, -5.373], [1.572, 2.701, -5.341], [1.571, 6.356, -4.835], [-1.572, 6.352, -4.834], [3.151, 3.626, -4.879], [-0.001, 3.636, -4.879], [1.573, 6.356, -2.846], [-1.573, 6.356, -2.846], [3.145, 3.632, -2.846], [0.0, 3.632, -2.846], [-1.573, 2.724, -2.178], [0.0, 5.448, -2.178], [0.0, 0.0, -2.178], [1.573, 2.724, -2.178], [-1.573, 2.724, -0.286], [0.0, 5.448, -0.286], [0.0, 0.0, -0.286], [1.573, 2.724, -0.286], [1.573, 6.356, 0.286], [-1.573, 6.356, 0.286], [3.145, 3.632, 0.286], [0.0, 3.632, 0.286], [1.573, 6.356, 2.252], [-1.573, 6.356, 2.252], [3.145, 3.632, 2.252], [0.0, 3.632, 2.252], [-1.573, 2.724, 2.919], [0.0, 5.448, 2.919], [0.0, 0.0, 2.919], [1.573, 2.724, 2.919], [-1.572, 2.726, 4.813], [0.0, 5.45, 4.806], [0.002, -0.0, 4.806], [1.574, 2.723, 4.813], [1.568, 6.359, 5.396], [-1.573, 6.35, 5.396], [3.151, 3.629, 5.387], [0.001, 3.638, 5.387], [1.564, 6.365, 7.352], [-1.571, 6.346, 7.352], [-0.002, 3.643, 7.34], [3.153, 3.627, 7.341], [1.569, 2.719, 7.981], [3.138, 5.45, 7.98], [-3.14, 5.45, 8.065], [0.004, 5.455, 8.065], [1.561, 2.758, 9.851], [-1.549, 2.698, 9.851], [0.015, 5.422, 9.962], [-0.016, 0.026, 9.963], [-0.019, 3.597, 10.421], [3.104, 3.634, 10.422], [1.605, 0.939, 10.539], [1.616, 6.367, 10.539], [1.644, 1.448, 12.249], [2.075, 6.144, 12.249], [-0.216, 3.022, 12.517], [2.512, 3.749, 12.52], [-1.637, 5.167, 13.849], [0.514, 6.892, 13.854], [-0.369, 1.102, 13.91], [0.767, 4.571, 13.913], [2.093, 6.239, 15.537], [2.389, 3.739, 15.482], [1.733, 1.41, 15.539], [-0.283, 2.918, 15.481], [-1.574, 5.141, 17.202], [0.769, 4.519, 17.146], [-0.416, 1.126, 17.145], [0.526, 6.955, 17.202], [2.092, 6.205, 18.833], [2.333, 3.767, 18.766], [1.706, 1.424, 18.836], [-0.283, 2.849, 18.769], [-1.552, 5.086, 20.472], [0.793, 4.471, 20.474], [-0.445, 1.163, 20.474], [0.493, 6.996, 20.475]]}, "structure_relaxed_in_r2scan": {"lattice_angstrom": [[4.718, 2.724, 0.0], [-3.145, 5.448, 0.0], [1.244, 0.726, 36.48]], "species": ["Si", "Si", "Ir", "Ir", "Ir", "Ir", "Si", "Si", "N", "N", "Al", "Al", "Al", "Al", "N", "N", "Ga", "Ga", "N", "N", "N", "N", "Ga", "Ga", "Al", "Al", "Al", "Al", "N", "N", "N", "N", "Ga", "Ga", "Ga", "Ga", "N", "N", "N", "N", "Al", "Al", "Al", "Al", "N", "N", "N", "N", "Ga", "Ga", "Ga", "Ga", "N", "N", "N", "N", "Al", "Al", "Al", "Al", "N", "N", "N", "N", "Ga", "Ga", "Ga", "Ga", "N", "N", "N", "N", "Al", "Al", "Al", "Al", "N", "N", "N", "N", "Si", "Si", "Ir", "Ir", "Ir", "Ir", "Si", "Si", "Si", "Ir", "Si", "Ir", "Ir", "Si", "Si", "Ir", "Si", "Ir", "Si", "Ir", "Ir", "Si", "Si", "Ir"], "cartesian_positions_angstrom": [[0.458, 0.667, -14.426], [0.81, 5.504, -14.426], [-1.605, 2.093, -14.335], [1.013, 3.005, -14.333], [-0.77, 6.2, -12.828], [-2.876, 4.398, -12.826], [-0.605, 3.861, -12.928], [3.045, 2.988, -12.928], [0.082, 3.666, -9.986], [3.216, 3.687, -9.986], [1.663, 2.698, -10.495], [3.167, 5.54, -10.496], [0.027, 5.537, -10.544], [-3.055, 5.426, -10.544], [1.602, 6.361, -9.836], [1.592, 0.931, -9.837], [1.599, 0.926, -7.904], [1.601, 6.37, -7.904], [0.027, 5.454, -7.264], [-3.126, 5.469, -7.264], [3.199, 5.467, -7.29], [1.616, 2.761, -7.291], [3.193, 3.66, -7.969], [0.048, 3.659, -7.969], [-1.545, 2.734, -5.388], [0.019, 5.454, -5.374], [0.014, 0.014, -5.374], [1.595, 2.743, -5.388], [1.594, 6.364, -4.813], [-1.556, 6.371, -4.813], [3.161, 3.645, -4.806], [0.02, 3.639, -4.806], [1.573, 6.356, -2.846], [-1.573, 6.356, -2.846], [3.145, 3.632, -2.846], [0.0, 3.632, -2.846], [-1.573, 2.724, -2.178], [0.0, 5.448, -2.178], [0.0, 0.0, -2.178], [1.573, 2.724, -2.178], [-1.573, 2.724, -0.286], [0.0, 5.448, -0.286], [0.0, 0.0, -0.286], [1.573, 2.724, -0.286], [1.573, 6.356, 0.286], [-1.573, 6.356, 0.286], [3.145, 3.632, 0.286], [0.0, 3.632, 0.286], [1.573, 6.356, 2.252], [-1.573, 6.356, 2.252], [3.145, 3.632, 2.252], [0.0, 3.632, 2.252], [-1.573, 2.724, 2.919], [0.0, 5.448, 2.919], [0.0, 0.0, 2.919], [1.573, 2.724, 2.919], [-1.576, 2.725, 4.817], [-0.003, 5.448, 4.808], [-0.002, -0.002, 4.808], [1.571, 2.722, 4.817], [1.563, 6.359, 5.391], [-1.576, 6.347, 5.391], [3.148, 3.628, 5.383], [-0.002, 3.637, 5.383], [1.558, 6.366, 7.353], [-1.573, 6.34, 7.353], [-0.005, 3.642, 7.344], [3.15, 3.625, 7.344], [1.566, 2.713, 7.966], [3.131, 5.45, 7.966], [-3.142, 5.45, 8.056], [0.002, 5.452, 8.056], [1.556, 2.747, 9.846], [-1.563, 2.701, 9.846], [0.01, 5.419, 9.967], [-0.022, 0.026, 9.967], [-0.024, 3.588, 10.392], [3.093, 3.637, 10.392], [1.601, 0.936, 10.532], [1.61, 6.37, 10.532], [1.631, 1.424, 12.261], [2.047, 6.152, 12.262], [-0.228, 3.021, 12.477], [2.5, 3.744, 12.477], [-1.658, 5.099, 13.858], [0.438, 6.914, 13.858], [-0.379, 1.085, 13.888], [0.748, 4.581, 13.888], [2.079, 6.183, 15.505], [2.38, 3.743, 15.415], [1.674, 1.437, 15.505], [-0.289, 2.918, 15.415], [-1.595, 5.111, 17.077], [0.76, 4.519, 17.097], [-0.427, 1.128, 17.097], [0.481, 6.964, 17.077], [2.053, 6.2, 18.755], [2.31, 3.743, 18.706], [1.675, 1.406, 18.755], [-0.324, 2.858, 18.707], [-1.574, 5.112, 20.379], [0.77, 4.482, 20.391], [-0.454, 1.153, 20.391], [0.492, 6.981, 20.379]]}}], "notes_on_the_results": {"notes": ["the search could add or remove atoms at the chemical potentials given, as if from a reservoir, and the interface energy includes what that gained; had the two crystals been their only source, with pure elements left over or the alloy's proportions shifted, the same cells would give 1.88 J/m², or less if those elements reacted in turn", "the learned potential has this contact's own cell up to 5% from r²SCAN's, so its choice of cells, and the strain energy that the interface energy rests on, are less sure"]}, "run_times": ["structure search with the learned potential PET-MAD, 2 runs (102 to 104 atoms): 313 to 485 s each on 16 vCPUs (Intel Xeon).", "r²SCAN relaxation in our DFT code, 2 runs (102 to 104 atoms): 249 to 407 s each on 16 vCPUs (Intel Xeon).", "r²SCAN single point in our DFT code (102 atoms): 350 s on 16 vCPUs (AMD EPYC).", "r²SCAN single point in our DFT code (104 atoms): 60 s on 16 vCPUs (AMD EPYC)."]}